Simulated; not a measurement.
{"formula": "La6YIn2", "space_group": "C2/m", "property": "orbital make-up of the electronic states", "method": {"name": "r²SCAN, with Löwdin's projections of the states", "program": "our DFT code", "known_error": "In our tests on 61 crystals, our DFT code and VASP agreed within 0.05 eV on a centre and 1 point on a share nine times in ten, but another choice of orbitals often changes a share by 10 to 60% of itself, and typically moves a centre by 0.1 eV, or by 0.3 for an early metal's d and 0.7 for a metal's p."}, "notes": ["Our DFT code projects the states on free atoms' orbitals, made orthogonal by Löwdin's method, and our own script averages over energy, so counts and shares are approximate.", "A shell's centre is the mean energy of the middle 80% of its filled states, over all its element's atoms, and its marks are the means around their 10% and 90% points. Its count includes its share of the bonds, so a formally empty shell has one too.", "Energies are from the Fermi level, and states are counted down to −12 eV, or −17 for La 5d, Y 4d, In 5s and In 5p. A shell may have gaps between its marks, so its centre is a mean and needn't be a level. Weight in a distant band can pull a mark far out, and the centre too.", "Densities of states are of both spins, and are converged to about 5%, except beside narrow peaks and in dips. Those at the Fermi level are averaged over about 0.1 eV, so beside a steep edge they take in its tail.", "The rest of the states lies in shells that aren't named, such as most elements' outer s, or in no orbital, as between the atoms. Most metals' empty p shells aren't projected on, so their neighbours' counts and shares take in part of that weight.", "The d shells of La and Y are wide enough to take in part of the neighbours' states, so their weight in the filled states and at the Fermi level can be too high.", "The f shell of La is empty in the free atom, so its count is mixed in from other states, and its weight in the filled states and at the Fermi level depends much on the projection.", "These states are calculated without spin–orbit coupling, which would split In 5p."], "values": {"filled_shells": {"La 5d": {"electrons_per_atom": 2.3, "centre_eV": -1.01, "lower_mark_eV": -3.0, "upper_mark_eV": -0.2}, "La 4f": {"electrons_per_atom": 0.1, "centre_eV": -0.67, "lower_mark_eV": -1.7, "upper_mark_eV": -0.1}, "Y 4d": {"electrons_per_atom": 1.8, "centre_eV": -1.09, "lower_mark_eV": -3.8, "upper_mark_eV": -0.2}, "In 5s": {"electrons_per_atom": 1.2, "centre_eV": -5.26, "lower_mark_eV": -5.7, "upper_mark_eV": -4.1}, "In 5p": {"electrons_per_atom": 2.2, "centre_eV": -1.32, "lower_mark_eV": -2.3, "upper_mark_eV": -0.4}}, "states_at_the_fermi_level_per_eV_per_atom": 0.9, "mean_states_per_eV_per_atom_in_ranges_from_the_fermi_level": {"−1.5 to 0 eV": 1.26, "−0.3 to 0 eV": 1.11, "0 to 0.3 eV": 0.93, "0 to 1.5 eV": 1.34}, "shares_at_the_fermi_level_percent": {"La 5d": 60, "In 5p": 11, "Y 4d": 9, "La 4f": 7, "the rest": 13}, "states_at_the_fermi_level_per_eV_per_atom_of_its_element": {"La 5d": 0.81, "La 4f": 0.096, "Y 4d": 0.7, "In 5s": 0.02, "In 5p": 0.45}}, "structure": {"cell": {"a": 15.908, "b": 4.752, "c": 8.381, "beta": 110.06}, "sites": [["La", "4i", 0.0938, 0, 0.6402], ["La", "4i", 0.2204, 0, 0.3464], ["La", "4i", 0.3194, 0, -0.0011], ["Y", "2a", 0, 0, 0], ["In", "4i", 0.4433, 0, 0.6969]], "relaxed_in": "r²SCAN", "starting_structure": "a calculated one from the Alexandria database"}, "ground_state": {"method": "r²SCAN", "program": "our DFT code", "energy_above_hull_meV_per_atom": 64, "magnetic_order": "none"}, "notes_on_the_results": {"notes": ["Within 1.5 eV of the Fermi level the density of states, per eV and atom and averaged over about 0.1 eV, is highest (1.58) at the upper end of that range. Within 1.5 eV of the Fermi level it is lowest (0.88) at +0.10 eV."]}, "run_times": {"this_property": ["Our DFT code, r²SCAN single point with density of states (9 atoms, 320 k-points, 2,025-point k-mesh for the density of states): 2.6 min on 16 vCPUs (AMD EPYC)."]}}